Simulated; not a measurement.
{"formula": "C14H16N14Zn", "space_group": "C2/m", "property": "orbital make-up of the electronic states", "method": {"name": "r²SCAN+rVV10, with Löwdin's projections of the states", "program": "our DFT code", "known_error": "In our tests on 61 crystals, our DFT code and VASP agreed within 0.05 eV on a centre and 1 point on a share nine times in ten, but another choice of orbitals often changes a share by 10 to 60% of itself, and typically moves a centre by 0.1 eV, or by 0.3 for an early metal's d and 0.7 for a metal's p."}, "notes": ["Our DFT code projects the states on free atoms' orbitals, made orthogonal by Löwdin's method, and our own script averages over energy, so counts and shares are approximate.", "A shell's centre is the mean energy of the middle 80% of its filled states, over all its element's atoms, and its marks are the means around their 10% and 90% points. Its count includes its share of the bonds, so a formally empty shell has one too.", "In our tests against measurement (in arXiv:1505.05245 and arXiv:2007.11150), r²SCAN put the d states of Zn and Cd 1.6 to 3.2 eV too high.", "Energies are from the valence-band top, and states are counted down to −12 eV, or −17 for Zn 3d. A shell may have gaps between its marks, so its centre is a mean and needn't be a level. Weight in a distant band can pull a mark far out, and the centre too.", "The shares of the highest filled and the lowest empty state are means over any states that are degenerate with them. Those within 0.3 eV can differ, since a flatter band nearby can outweigh that state.", "The rest of the states lies in shells that aren't named, such as most elements' outer s, or in no orbital, as between the atoms. Most metals' empty p shells aren't projected on, so their neighbours' counts and shares take in part of that weight.", "The remaining notes are on the crystal's structure and ground state.", "r²SCAN makes azides too stable beside N₂. So an azide can seem stable though the real one would release energy by giving off N₂.", "The gap in r²SCAN+rVV10 is typically 20 to 30% too narrow, by our tests."], "caution": "Some of these results are doubtful; see the notes after them.", "structure": {"cell": {"a": 16.014, "b": 9.037, "c": 6.915, "beta": 109.72}, "sites": [["Zn", "2a", 0, 0, 0], ["C", "4i", 0.2841, 0, 0.9599], ["C", "8j", 0.0943, 0.192, 0.7516], ["C", "8j", 0.1243, 0.2786, 0.0586], ["C", "8j", 0.1466, 0.3131, 0.7639], ["N", "4i", 0.0783, 0, 0.3205], ["N", "4i", 0.1566, 0, 0.3883], ["N", "4i", 0.234, 0, 0.4602], ["N", "8j", 0.0812, 0.171, 0.9364], ["N", "8j", 0.1651, 0.3674, 0.9599], ["H", "4i", 0.2252, 0, 1.005], ["H", "4i", 0.265, 0, 0.7928], ["H", "8j", 0.0658, 0.1196, 0.6225], ["H", "8j", 0.1286, 0.2956, 0.2162], ["H", "8j", 0.174, 0.3641, 0.6572]], "relaxed_in": "r²SCAN+rVV10", "starting_structure": "a measured one from the Crystallography Open Database"}, "values": {"filled_shells": {"Zn 3d": {"electrons_per_atom": 10.0, "centre_eV": -4.55, "lower_mark_eV": -5.7, "upper_mark_eV": -2.7}, "C 2p": {"electrons_per_atom": 2.7, "centre_eV": -5.67, "lower_mark_eV": -10.2, "upper_mark_eV": -1.0}, "N 2p": {"electrons_per_atom": 3.3, "centre_eV": -4.72, "lower_mark_eV": -9.3, "upper_mark_eV": -0.4}, "H 1s": {"electrons_per_atom": 0.7, "centre_eV": -6.96, "lower_mark_eV": -10.2, "upper_mark_eV": -4.8}}, "shares_within_0.3_eV_of_the_valence_band_top_percent": {"N 2p": 92, "C 2p": 3, "Zn 3d": 2, "the rest": 3}, "shares_within_0.3_eV_of_the_conduction_band_bottom_percent": {"C 2p": 56, "N 2p": 28, "H 1s": 2, "the rest": 15}, "shares_of_the_highest_filled_state_percent": {"N 2p": 86, "Zn 3d": 6, "C 2p": 3, "the rest": 4}, "shares_of_the_lowest_empty_state_percent": {"C 2p": 55, "N 2p": 27, "H 1s": 1, "the rest": 17}}, "ground_state": {"method": "r²SCAN+rVV10", "program": "our DFT code", "energy_above_hull_meV_per_atom": 251, "magnetic_order": "none"}, "notes_on_the_results": {"notes": ["What a shell has below the lowest energy that is counted, as in the 2s bands of N, O and F, is left out, so its count can be short. That limit may run through a band here, so the marks and centres of C 2p and H 1s may depend on it."]}, "run_times": {"this_property": ["Our DFT code, r²SCAN+rVV10 single point with density of states (45 atoms, 4×4×4 k-mesh, 576-point k-mesh for the density of states): 1.9 min on 16 vCPUs (AMD EPYC)."]}}